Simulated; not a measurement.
{"formula": "ZrO2", "space_group": "P2_1/c", "property": "point defect", "of": {"defect": "Au on Zr's site"}, "method": {"name": "DD-RSH-CAM supercell at one k-point, with the atoms relaxed from where r²SCAN left them after a search in PBEsol, and corrected for its size, with r²SCAN's changes of energy in a larger supercell of 144 atoms", "program": "VASP 6.6.1, with our DFT code for the band gap and the permittivities, and pydefect 0.10.1 for the correction", "known_error": "Only four levels of V to Ni in semiconductors were checked, which were 0.5 eV from measured ones on average and up to 1.2; those tests had no larger supercell, no relaxation in the hybrid and no 4d or 5d guest. This method failed a later check on impurities of many sorts, though it would have passed without the cases in Ge. It missed 6 of 24 measured levels, and we allowed at most a fifth. With each missed one put at a band edge, it was off by 19% of the gap on average, and a guess of mid-gap by 28%. That leaves out 82 more, which it hadn't settled or hadn't been run for. Of the 17 in hosts other than Ge it missed 3, and was off by 14%, against that guess's 25%."}, "notes": ["Charges from +1 to −3 were calculated, in a supercell of 72 atoms whose images lie 9.6 Å apart. There, at one mean-value k-point, away from Γ, VASP relaxed 50 defect structures with PBEsol, and then, with r²SCAN, the best at each charge that the defect held. A relaxation stops, often at its first step in the second functional, once it is predicted to gain under 4 meV more in the first or 8 meV in the second, and that gain is counted. One that runs out of steps may have up to 50 meV left. The size correction (after Kumagai and Oba) uses a static permittivity of 17 to 23 by axis.", "Where Au has a partly filled d or f shell, its levels are less sure, since its starting structures and spins come from semilocal functionals, and a hybrid too can misplace such a shell.", "Each charge's spin was chosen at a k-point that splits degenerate levels, and in PBEsol unless another came close there, so a higher one may be the true one. Only the nearest neighbours are listed, so longer bonds may be left out.", "Spin–orbit coupling is left out, though it is strong in the 5d shell of Au, so any level or spin that involves that shell is less sure.", "The remaining notes are on the crystal's structure and ground state.", "The gap in r²SCAN is typically 20 to 30% too narrow, by our tests."], "structure": {"cell": {"a": 5.154, "b": 5.225, "c": 5.332, "beta": 99.41}, "sites": [["Zr", "4e", 0.2239, 0.0422, 0.2903], ["O", "4e", 0.0503, 0.7427, 0.5222], ["O", "4e", 0.4313, 0.1674, 0.6551]], "relaxed_in": "r²SCAN", "starting_structure": "a measured one from the Crystallography Open Database"}, "values": {"host_band_gap_eV": 6.27, "stable_charges": [1, -1, -2, -3], "transition_levels": [{"charges": "+1/-1", "above_valence_band_eV": 1.75, "below_conduction_band_eV": 4.52}, {"charges": "-1/-2", "above_valence_band_eV": 3.63, "below_conduction_band_eV": 2.64}, {"charges": "-2/-3", "above_valence_band_eV": 4.23, "below_conduction_band_eV": 2.04}], "capture_of_a_carrier": {"charge_before": -2, "captures": "hole", "zero_phonon_line_eV": 3.63, "relaxation_energy_eV": 1.36, "mean_phonon_energy_meV": 65, "huang_rhys_factor": 20.8, "classical_barrier_to_nonradiative_capture_eV": 0.95, "emission_peak_if_radiative_eV": 2.27, "emission_width_at_300_K_eV": 0.76}}, "ground_state": {"method": "r²SCAN", "program": "our DFT code", "energy_above_hull_meV_per_atom": 0, "magnetic_order": "none"}, "notes_on_the_results": {"notes": ["VASP then relaxed the perfect cell and five of the defect's structures in DD-RSH-CAM, on the same lattice. The perfect cell's atoms moved by up to 0.05 Å, which gained 0.12 eV, and the defect's structures were given the same moves beforehand. The valence-band top is the perfect cell's highest level, moved by r²SCAN's step from its k-point to the true top. The gap of 6.27 eV is DD-RSH-CAM's by our DFT code on r²SCAN's structure, plus the 0.11 eV by which relaxing widened it at the cell's k-point. DD-RSH-CAM's share of exact exchange falls from 100% at short range to 21% at long range, which is the inverse of the crystal's electronic permittivity, and is half way between at 0.3 Å. Where a band edge is made of d levels whose shell isn't full, DD-RSH-CAM's gap can be far too wide: by 1 to 3 eV in the monoxides from MnO to NiO (Liu et al., 2020, J. Phys.: Condens. Matter 32, 015502). In our tests it is 0.7 eV too wide in TiO₂, whose shell is empty, and in LiCoO₂, whose cobalt has no moment, it is 6.5 eV where HSE06 gives 4.2.", "With r²SCAN, VASP also relaxed the states that are stable or nearly so in a larger supercell, of 144 atoms whose images lie 12.5 Å apart, and corrected them likewise. That changed their energies by +0.05 eV at +1, +0.04 eV at 0, +0.04 eV at −1, +0.01 eV at −2 and +0.03 eV at −3. DD-RSH-CAM wasn't run in that cell, and its energies at those charges are given the same changes.", "As the Fermi level rises through the gap, the defect's charge goes from +1 to −1, then −2, then −3. (+1/−1) lies 1.75 eV above the valence-band top and 4.52 eV below the conduction-band bottom. It takes more than one electron at once (negative U), and there the charge 0 lies 0.23 eV higher. (−1/−2) lies 3.63 eV above the valence-band top and 2.64 eV below the conduction-band bottom. (−2/−3) lies 4.23 eV above the valence-band top and 2.04 eV below the conduction-band bottom.", "Counting from the valence-band top, the study from r²SCAN's energies, in HSE06's gap of 5.2 eV, has (+1/−1) at 1.50 eV; (−1/−2) at 3.31 eV; (−2/−3) at 3.70 eV. That puts (+1/−1) 3.71 eV, (−1/−2) 1.90 eV and (−2/−3) 1.50 eV below HSE06's conduction-band bottom.", "At a charge of −1, it has 4 O at 1.94 to 2.00 Å, where Zr had 7 O at 2.05 to 2.28 Å (of which 3 O are now 2.96 to 3.08 Å away), and lies 0.8 Å off the site. At a charge of −2, with one unpaired electron and 54% of the atoms' spin on one Au, it has 4 O at 2.06 to 2.23 Å, where Zr had 7 O at 2.05 to 2.28 Å (of which 3 O are now 2.88 to 2.99 Å away), and lies 0.7 Å off the site. At a charge of −3, it has 3 O at 2.06 to 2.26 Å, where Zr had 7 O at 2.05 to 2.28 Å (of which 4 O are now 2.62 to 3.24 Å away), and lies 0.9 Å off the site. At a charge of +1, it has 6 O at 1.94 to 2.08 Å, where Zr had 7 O at 2.05 to 2.28 Å (of which 1 O is now 2.91 Å away), and lies 0.3 Å off the site.", "The defect's own relaxation in DD-RSH-CAM gained 0.05 eV at +1, 0.04 eV at 0, 0.05 eV at −1, 0.04 eV at −2 and 0.10 eV at −3.", "At a charge of −2 the defect can capture a hole from the valence-band top, which frees 3.63 eV. The atoms then move, by 2.4 amu^½ Å in mass-weighted distance, and give 1.36 eV to phonons, so the emission peaks at 2.27 eV. Of that relaxation, 0.31 eV is the correction for the cell's size, mostly for the ions' polarisation beyond it. The motion and its forces are only those within the cell. By the forces that set off that motion, the phonons' mean energy is 65 meV, and so the Huang–Rhys factor is 21. That makes the band 0.70 eV wide at half its height in the cold, and 0.76 eV at 300 K. The two states' parabolas cross 0.95 eV up, which is the classical barrier to capture without light. Any error in DD-RSH-CAM's gap passes into these energies. Stiff modes rule the phonons' mean energy, so the Huang–Rhys factor is a lower bound. This isn't the light of a transition within Au's own d or f shells, which wasn't calculated. This hybrid's light wasn't checked against measurement.", "The functionals r²SCAN, HSE06 and DD-RSH-CAM agree that this defect can turn positive (a donor level) or negative (an acceptor level), and that it is stable at a charge of +1, −1, −2 and −3. A level counts here however deep it is, and needn't dope the crystal. Of the levels that can be compared, (−1/−2) differs most: r²SCAN, HSE06 and DD-RSH-CAM put it 64%, 62% and 58% of the way up their gaps, and differ by 6% of the gap. These results aren't independent: each hybrid starts from r²SCAN's structures and spins and tries no other charge, and r²SCAN takes HSE06's band edges.", "Across a series of dopants on Zr's site in this crystal, r²SCAN, HSE06 and DD-RSH-CAM mostly agree on the trend of the levels that all three give as values. Among 13 dopants, 30 pairs of those levels have the same charges and lie at least 5% of the gap apart in some functional, and all three put 29 of these pairs in the same order. That leaves out any level that one of them doesn't settle, on which they may agree less. On whether a dopant can turn positive, negative, both or neither anywhere in the gap, they agree for 10 of the 10 whose stable charges all three give."]}, "run_times": {"this_property": ["Our DFT code, r²SCAN DFPT permittivity and Born charges with their ground state (12 atoms, 72 k-points, further k-points of its own for the field's response): 9 s on 16 vCPUs (Intel Xeon).", "Our DFT code, RPA@r²SCAN dielectric matrix at one q-point with its ground state (12 atoms, 4 k-points, 1,272 empty bands, 150 eV screening cutoff): 15 s on 16 vCPUs (AMD EPYC).", "Our DFT code, DD-RSH-CAM single point (12 atoms, 40 k-points): 30 s on 16 vCPUs (Intel Xeon).", "Our DFT code, DD-RSH-CAM's screened stand-in single point with band energies (12 atoms, 40 k-points, bands at 5 k-points): 45 s on 16 vCPUs (AMD EPYC).", "Our DFT code, r²SCAN single point (12 atoms, 72 k-points): 8 s on 4 vCPUs (AMD EPYC).", "Our DFT code, HSE06 single point with band energies (12 atoms, 40 k-points, bands at 5 k-points): 29 s on 16 vCPUs (AMD EPYC).", "Our DFT code, r²SCAN single point with band energies (12 atoms, 126 k-points, bands at 4 k-points): 7 s on 4 vCPUs (AMD EPYC).", "Our DFT code, r²SCAN DFPT Γ-point phonons, permittivity and Born charges with their ground state (12 atoms, 72 k-points, further k-points of its own for the field's response): 28 s on 16 vCPUs (Intel Xeon).", "pydefect, finite-size charge corrections, 60 runs: 1 to 3 s each on 4 vCPUs, summing to 2.4 min.", "Its runs, timed or not, include those on the perfect crystal, and the semilocal search for the defect's structures."]}}